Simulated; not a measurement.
{"formula": "Hf2GaSb3", "space_group": "P-4m2", "property": "phonon-limited electrical resistivity", "method": {"name": "Harmonic phonons and their coupling to the electrons by linear response in r²SCAN, without spin–orbit coupling, and then the Boltzmann equation, whose result our own script scales to the converged plasma energy", "program": "dft", "known_error": "In our tests it gave 0.35 to 1.6 times the measured resistivities of 37 compounds, and typically 0.85 times."}, "notes": ["The mesh of phonons stands for a supercell 11 Å wide. The electrons' smearing of 0.4 eV, with which the phonons were calculated, can hide a weak charge-density wave. For the sums over the Fermi surface, the phonons and their coupling were interpolated onto a much denser mesh.", "The resistivity that is given without an axis is the inverse of the conductivity's mean over directions, the mean free path is a mean too, and the plasma energy a root mean square.", "In our tests on 20 superconductors, λ in r²SCAN was typically 1.5 times the value inferred from experiment."], "caution": "Some of these results are doubtful; see the notes after them.", "structure": {"cell": {"a": 3.908, "c": 8.686}, "sites": [["Hf", "2g", 0, 0.5, 0.2605], ["Ga", "1a", 0, 0, 0], ["Sb", "1b", 0.5, 0.5, 0], ["Sb", "2g", 0, 0.5, 0.6151]], "relaxed_in": "r²SCAN", "starting_structure": "a calculated one from the Materials Project"}, "values": {"resistivity_300K_microohm_cm": 29, "resistivity_by_axis_300K_microohm_cm": {"a": 21, "c": 110}, "resistivity_rise_300K_percent_per_K": 0.35, "resistivity_77K_microohm_cm": 5.4, "resistivity_of_8nm_wire_along_best_of_three_axes_300K_microohm_cm": 43, "current_weighted_mean_free_path_300K_nm": 8.2, "drude_lifetime_300K_fs": 9.8, "electronic_thermal_conductivity_by_wiedemann_franz_300K_W_per_m_K": 25, "plasma_energy_eV": 4.1, "plasma_energy_by_axis_eV": {"a": 4.8, "c": 2.1}, "root_mean_square_fermi_speed_1e6_m_per_s": 0.66, "states_of_both_spins_at_fermi_level_per_eV_per_atom": 0.33, "electron_phonon_coupling_lambda": 0.43, "transport_electron_phonon_coupling": 0.43, "phonon_energy_below_which_half_of_the_transport_coupling_lies_meV": 13, "phonon_energy_below_which_half_of_the_resistivity_at_77K_lies_meV": 13}, "ground_state": {"method": "r²SCAN", "program": "dft", "energy_above_hull_meV_per_atom": 0, "magnetic_order": "none"}, "notes_on_the_results": {"notes": ["In μΩ cm, the resistivity is 1207 times the transport coupling, λ_tr, over the square of the plasma energy in eV, times 0.97 for how fully 300 K excites the phonons, and times 0.97 for the rest: the current favours the states that scatter least, and the bands change within kT of the Fermi level. The rise with temperature and the value at 77 K are by Ziman's formula, which at 77 K lay 10 to 80% above the full Boltzmann equation in our tests.", "The wire is a square one along a, the best of three directions at right angles, whose walls scatter every electron diffusely. Wires in other directions may differ: in our two tests on cubic metals, they gave up to 7% more in NiAl, and about twice as much in ReO₃.", "The mean free path isn't scaled to the converged plasma energy, and its convergence with the mesh for the Fermi surface wasn't checked. With an eighth of the points on the mesh for the Fermi surface, the resistivity comes out 3% lower, and changes by up to 4% along single directions, and the wire's differs by 7%. The full mesh's density of states is within 3% of the converged one. The phonons' own mesh wasn't refined. At q = (0, 0, 0.5), q = (0.5, 0, 0.5) and q = (0.5, 0.5, 0.5) in the reciprocal axes of the cell that is given, where a distortion would double the primitive cell, the phonons are merely interpolated, so an instability there could be missed."]}, "run_times": {"this_property": ["r²SCAN single point, 2 runs (6 atoms): 9 s (64 k-points) and 27 s (648 k-points) on 4 vCPUs (AMD EPYC).", "r²SCAN relaxation (6 atoms, 294 k-points, 2 steps): 21 s on 4 vCPUs (AMD EPYC).", "r²SCAN DFPT electron–phonon coupling with its ground state, Boltzmann resistivity and Eliashberg equations (6 atoms, 216 k-points, 8-point q-mesh, 4,096-point fine k- and q-mesh): 42 min on 16 vCPUs (Intel Xeon).", "Together these used 11 vCPU-hours."]}}